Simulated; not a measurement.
{"material": "Pm-3m NiAl(111) on Pbcn Mo₂C(101)", "family": "joints between two conductors", "design": {"substrate": "Mo2C", "film": "NiAl", "fit": 1}, "method": "One abrupt interface between two stoichiometric slabs in vacuum, at 0 K, with the film strained to the substrate. Indices are on the axes of each space group's standard setting. Each crystal was relaxed beforehand in r²SCAN+rVV10 in VASP. The learned potential PET-MAD ranked its faces and endings, and with D3 chose the arrangement, and but for magnetic metals and some other magnets set the film's thinning and inner displacements and each slab's far face, which DFT holds as they are. r²SCAN+rVV10 in our DFT code (PAW, 480 eV, dipole correction) relaxed up to 6 Å on each side of the interface, and the same atoms of each slab alone, for up to three pairs of endings. The values are those of the pair with the highest work of separation less the cost of its two cuts, which is the potential's less what the bare slabs gain in DFT.", "check_against_measurements": {"summary": "The works were compared with published values for 30 pairs. The 6 pairs of solid elements, whose values rest on estimated surface energies, were 0.27 J/m² off (root mean square), but the 24 of a metal on a carbide, nitride or boride, mostly measured as liquid drops and then raised by 28% (the median by which the solid metals' calculated surface energies exceed their liquids' measured surface tensions), were 1.3 J/m² too high on average, and their differences hardly beat predicting none (1.15 against 1.26 J/m²). The work functions of 41 faces, nearly all of elements, were 0.31 eV off, and 0.11 eV too low on average. Works between other compounds, and the distance, are unchecked. About a fifth of the library was added after this comparison: most of its magnets, ordered alloys and semimetals, every crystal of over 24 atoms, and those with Pr, Nd or a noble gas.", "properties": {"work of separation": {"bar": "missed, with an error in a change of 1.18 J/m², against a bar of 0.45 and 1.44 for predicting no change", "least_change_taken_as_resolved": "1.45 J/m²"}, "contact potential": {"bar": "missed, with an error in a change of 0.41 eV, against a bar of 0.30 and 0.82 for predicting no change", "least_change_taken_as_resolved": "0.45 eV"}}}, "warnings": ["Nothing tests how far the two crystals would react in time, or whether this interface could be grown. Other faces, endings or oxygen contents can give very different values."], "caution": "Some of these results are doubtful; see the notes after them.", "substrate": {"formula": "Mo2C", "space_group": "Pbcn", "lattice_lengths_A": [4.721, 6.046, 5.207], "face": "(101)", "cells_in_the_ending": 1, "outer_planes_before_relaxing": "Mo, Mo₂C₂ at 1.3 Å, Mo₂ at 1.7 Å, Mo₂C₂ at 3.1 Å (the cut goes through a plane of Mo₂C₂, and leaves it partly filled, with Mo)", "on_the_relaxed_bare_face": "each element's outermost atom lies at a depth of 0.0 Å for Mo and 0.7 Å for C", "bare_work_function_eV": 4.05}, "film": {"formula": "NiAl", "space_group": "Pm-3m", "lattice_lengths_A": [2.857, 2.857, 2.857], "face": "(111)", "cells_in_the_ending": 1, "outer_planes_before_relaxing": "Ni, Al at 0.8 Å, Ni at 1.6 Å, Al at 2.5 Å", "on_the_relaxed_bare_face": "each element's outermost atom lies at a depth of 0.0 Å for Ni and 0.5 Å for Al", "note": "The lattice lengths are the unstrained crystal's, and the bare levels the strained film's.", "bare_work_function_eV": 4.42}, "fit": "6 cells of NiAl(111) on 2 of Mo₂C(101), with [1-21] along [10-1], in 85.0 Å² and 168 atoms; the film is strained by +0.4% and −0.2% in the plane and +0.2% along its normal", "values": {"work_of_separation_J_per_m2": 4.5, "shortest_distance_across_A": 1.95, "contact_potential_eV": 0.37}, "standard_errors": {"work_of_separation_J_per_m2": 0.2, "contact_potential_eV": 0.16, "shortest_distance_across_A": 0.06}, "definitions": {"work_of_separation_J_per_m2": "The energy to part the interface into two relaxed slabs, with the film still strained.", "shortest_distance_across_A": "The shortest distance between an atom of the substrate and one of the film.", "contact_potential_eV": "The film's work function less the substrate's, on the bare faces that join.", "standard_errors": "Rough allowances for tied endings, a field in a slab, charge in r²SCAN's bands or a semimetal's gap on the k-mesh. They aren't statistical, and leave out the method's own error."}, "search": ["the learned potential PET-MAD, with D3's dispersion, relaxed 96 placings of 6 pairs of endings, and has a work of separation of 4.60 J/m² for this one", "Mo₂C ends, before relaxing and in one cell of its face, in Mo, Mo₂C₂ at 1.3 Å, Mo₂ at 1.7 Å, Mo₂C₂ at 3.1 Å (the cut goes through a plane of Mo₂C₂, and leaves it partly filled, with Mo)", "NiAl ends, before relaxing and in one cell of its face, in Ni, Al at 0.8 Å, Ni at 1.6 Å, Al at 2.5 Å"], "other_endings": ["in the same DFT with Mo₂C ending in Mo₂C₂, Mo₂ at 0.6 Å, Mo₂C₂ at 1.9 Å, Mo₂ at 2.3 Å, which ranks 0.29 J/m² behind: contact potential +0.06 eV and work of separation 4.11 J/m², with a bare work function of 4.36 eV for Mo₂C and Ni–C nearest across (its joined cell's furthest atom, of Ni, moved 0.43 Å)", "in the same DFT with NiAl ending in Al, Ni at 0.8 Å, Al at 1.6 Å, Ni at 2.5 Å, which ranks 0.47 J/m² behind: contact potential +0.23 eV and work of separation 4.04 J/m², with a bare work function of 4.27 eV for NiAl and Al–C nearest across (its joined cell's furthest atom, of Al, moved 2.09 Å; less sure, for a rearranged joined cell)", "another pair of endings ties with the first, in this ranking or in the potential's alone, so its values could have come first"], "bonding": "shortest distance across 1.95 Å (Ni–C, the film's atom first); contacts within 1.17 times their covalent radii and 0.7 Å of both atoms' shortest: Ni–C 5.9 per nm² at 1.95–2.05 Å, Ni–Mo 18.8 per nm² at 2.43–3.21 Å, Al–Mo 16.5 per nm² at 2.60–3.11 Å", "structure": {"cell_A": [[0.0, 7.029, 0.0], [-12.092, 0.0, 0.0], [0.0, 0.0, 38.4]], "symbols": "Mo C C Mo Mo Mo Mo C C Mo Mo Mo Mo C C Mo Mo Mo Mo C C Mo Mo Mo Mo C C Mo Mo Mo Mo C C Mo Mo Mo Mo C C Mo Mo Mo Mo C C Mo Mo Mo Mo C C Mo Mo Mo Mo C C Mo Mo Mo Mo C C Mo Mo Mo Mo C C Mo Mo Mo Mo C C Mo Mo Mo Mo C C Mo Mo Mo Al Ni Al Ni Al Ni Al Ni Al Ni Al Ni Al Ni Al Ni Al Ni Al Ni Al Ni Al Ni Al Ni Al Ni Al Ni Al Ni Al Ni Al Ni Al Ni Al Ni Al Ni Al Ni Al Ni Al Ni Al Ni Al Ni Al Ni Al Ni Al Ni Al Ni Al Ni Al Ni Al Ni Al Ni Al Ni Al Ni Al Ni Al Ni Al Ni Al Ni Al Ni Al Ni", "substrate_atoms": 84, "positions_from_the_learned_potential_A": [[-0.73, 2.9, 7.86], [-2.14, 1.47, 7.69], [-0.68, 4.93, 7.89], [-0.77, 6.96, 8.23], [-3.56, 0.19, 8.37], [-2.32, 4.95, 9.3], [-5.29, 4.89, 9.42], [-3.8, 3.49, 9.5], [-5.29, 6.98, 9.59], [-5.31, 2.06, 9.81], [-2.31, 2.06, 9.8], [-3.77, 6.82, 11.04], [-0.76, 6.84, 11.07], [-2.27, 5.37, 11.32], [-0.76, 1.88, 11.31], [-0.7, 3.96, 11.57], [-3.75, 3.91, 11.65], [-2.29, 1.74, 12.77], [-5.31, 1.71, 12.81], [-3.76, 0.28, 13.07], [-5.31, 3.79, 13.07], [-5.31, 5.87, 13.33], [-2.29, 5.84, 13.37], [-3.81, 3.65, 14.58], [-0.75, 3.63, 14.53], [-2.31, 2.21, 14.8], [-0.78, 5.71, 14.79], [-0.77, 0.77, 15.03], [-3.77, 0.74, 15.15], [-2.3, 5.6, 16.27], [-5.34, 5.56, 16.38], [-3.8, 4.13, 16.63], [-5.27, 0.61, 16.66], [-5.37, 2.71, 16.94], [-2.21, 2.75, 16.81], [-3.68, 0.45, 18.07], [-0.78, 0.55, 17.88], [-2.17, 6.07, 18.39], [-0.61, 2.58, 18.38], [-0.62, 4.69, 18.42], [-3.64, 4.63, 18.64], [-2.32, 2.45, 19.48], [-6.78, 2.9, 7.86], [-8.19, 1.47, 7.69], [-6.73, 4.93, 7.89], [-6.81, 6.96, 8.23], [-9.61, 0.19, 8.37], [-8.37, 4.95, 9.3], [-11.34, 4.89, 9.42], [-9.84, 3.49, 9.5], [-11.33, 6.98, 9.59], [-11.36, 2.06, 9.81], [-8.35, 2.06, 9.8], [-9.82, 6.82, 11.04], [-6.81, 6.84, 11.07], [-8.32, 5.37, 11.32], [-6.8, 1.88, 11.31], [-6.75, 3.96, 11.57], [-9.8, 3.91, 11.65], [-8.33, 1.74, 12.77], [-11.36, 1.71, 12.81], [-9.81, 0.28, 13.07], [-11.35, 3.79, 13.07], [-11.36, 5.87, 13.33], [-8.33, 5.84, 13.37], [-9.79, 3.65, 14.49], [-6.76, 3.64, 14.57], [-8.29, 2.19, 14.78], [-6.77, 5.73, 14.82], [-6.74, 0.77, 15.13], [-9.78, 0.74, 15.09], [-8.28, 5.55, 16.28], [-11.37, 5.54, 16.21], [-9.81, 4.13, 16.5], [-11.36, 0.63, 16.46], [-11.36, 2.69, 16.8], [-8.26, 2.7, 16.81], [-9.88, 0.27, 17.85], [-6.87, 0.41, 18.05], [-8.34, 5.93, 18.4], [-6.88, 2.47, 18.54], [-6.78, 4.59, 18.63], [-9.92, 4.56, 18.49], [-9.02, 2.13, 19.21], [-9.27, 4.14, 30.71], [-7.26, 2.97, 29.91], [-7.26, 5.31, 29.22], [-9.27, 4.14, 28.28], [-7.26, 2.96, 27.49], [-7.26, 5.3, 26.67], [-9.27, 4.12, 25.84], [-7.27, 2.95, 25.09], [-7.25, 5.28, 24.2], [-9.3, 4.1, 23.43], [-7.28, 2.94, 22.75], [-7.19, 5.26, 21.72], [-9.23, 4.1, 21.01], [-7.14, 2.93, 20.51], [-1.21, 4.14, 30.71], [-11.29, 2.97, 29.91], [-11.29, 5.31, 29.22], [-1.21, 4.14, 28.28], [-11.29, 2.96, 27.49], [-11.29, 5.3, 26.67], [-1.21, 4.12, 25.84], [-11.29, 2.97, 24.99], [-11.3, 5.3, 24.12], [-1.22, 4.12, 23.4], [-11.29, 2.94, 22.48], [-11.26, 5.33, 21.49], [-1.24, 4.25, 21.0], [-11.5, 2.92, 20.0], [-11.29, 0.63, 30.71], [-9.27, 6.49, 29.91], [-9.27, 1.8, 29.22], [-11.29, 0.62, 28.28], [-9.27, 6.48, 27.49], [-9.27, 1.79, 26.67], [-11.29, 0.61, 25.84], [-9.28, 6.46, 25.0], [-9.3, 1.75, 24.2], [-11.28, 0.6, 23.28], [-9.26, 6.43, 22.55], [-9.27, 1.71, 21.71], [-11.27, 0.5, 20.41], [-9.04, 6.46, 20.18], [-5.24, 4.14, 30.71], [-3.23, 2.97, 29.91], [-3.23, 5.31, 29.22], [-5.24, 4.14, 28.28], [-3.23, 2.96, 27.49], [-3.23, 5.3, 26.67], [-5.24, 4.12, 25.84], [-3.21, 2.95, 25.01], [-3.22, 5.3, 24.2], [-5.19, 4.13, 23.36], [-3.18, 2.93, 22.49], [-3.26, 5.33, 21.76], [-5.11, 4.09, 20.88], [-5.1, 2.05, 19.46], [-3.23, 0.63, 30.71], [-1.21, 6.49, 29.91], [-1.21, 1.8, 29.22], [-3.23, 0.62, 28.28], [-1.21, 6.48, 27.49], [-1.21, 1.79, 26.67], [-3.23, 0.61, 25.84], [-1.2, 6.47, 25.01], [-1.19, 1.77, 24.17], [-3.25, 0.62, 23.38], [-1.2, 6.48, 22.55], [-1.16, 1.72, 21.69], [-3.48, 0.61, 20.93], [-1.49, 6.58, 20.17], [-7.26, 0.63, 30.71], [-5.24, 6.49, 29.91], [-5.24, 1.8, 29.22], [-7.26, 0.62, 28.28], [-5.24, 6.48, 27.49], [-5.24, 1.79, 26.67], [-7.26, 0.61, 25.84], [-5.24, 6.44, 25.04], [-5.24, 1.78, 24.27], [-7.25, 0.57, 23.42], [-5.25, 6.45, 22.56], [-5.28, 1.8, 21.95], [-7.13, 0.59, 20.93], [-5.29, 6.39, 19.99]], "relaxed_positions_A": [[-0.73, 2.9, 7.86], [-2.14, 1.47, 7.69], [-0.68, 4.93, 7.89], [-0.77, 6.96, 8.23], [-3.56, 0.19, 8.37], [-2.32, 4.95, 9.3], [-5.29, 4.89, 9.42], [-3.8, 3.49, 9.5], [-5.29, 6.98, 9.59], [-5.31, 2.06, 9.81], [-2.31, 2.06, 9.8], [-3.77, 6.82, 11.04], [-0.76, 6.84, 11.07], [-2.27, 5.37, 11.32], [-0.76, 1.88, 11.31], [-0.7, 3.96, 11.57], [-3.75, 3.91, 11.65], [-2.29, 1.74, 12.77], [-5.31, 1.71, 12.81], [-3.76, 0.28, 13.07], [-5.31, 3.79, 13.07], [-5.31, 5.87, 13.33], [-2.29, 5.84, 13.37], [-3.8, 3.66, 14.57], [-0.75, 3.62, 14.52], [-2.32, 2.2, 14.81], [-0.77, 5.71, 14.8], [-0.78, 0.77, 15.07], [-3.8, 0.74, 15.16], [-2.28, 5.59, 16.3], [-5.36, 5.55, 16.36], [-3.81, 4.15, 16.64], [-5.28, 0.61, 16.69], [-5.36, 2.72, 16.96], [-2.26, 2.73, 16.81], [-3.68, 0.49, 18.09], [-0.77, 0.56, 17.93], [-2.19, 6.08, 18.41], [-0.66, 2.6, 18.36], [-0.63, 4.67, 18.43], [-3.65, 4.63, 18.66], [-2.39, 2.48, 19.52], [-6.78, 2.9, 7.86], [-8.19, 1.47, 7.69], [-6.73, 4.93, 7.89], [-6.81, 6.96, 8.23], [-9.61, 0.19, 8.37], [-8.37, 4.95, 9.3], [-11.34, 4.89, 9.42], [-9.84, 3.49, 9.5], [-11.33, 6.98, 9.59], [-11.36, 2.06, 9.81], [-8.35, 2.06, 9.8], [-9.82, 6.82, 11.04], [-6.81, 6.84, 11.07], [-8.32, 5.37, 11.32], [-6.8, 1.88, 11.31], [-6.75, 3.96, 11.57], [-9.8, 3.91, 11.65], [-8.33, 1.74, 12.77], [-11.36, 1.71, 12.81], [-9.81, 0.28, 13.07], [-11.35, 3.79, 13.07], [-11.36, 5.87, 13.33], [-8.33, 5.84, 13.37], [-9.81, 3.64, 14.5], [-6.79, 3.64, 14.53], [-8.31, 2.18, 14.8], [-6.77, 5.73, 14.82], [-6.75, 0.78, 15.14], [-9.79, 0.73, 15.11], [-8.3, 5.59, 16.27], [-11.38, 5.55, 16.22], [-9.8, 4.16, 16.51], [-11.37, 0.63, 16.49], [-11.33, 2.71, 16.83], [-8.27, 2.73, 16.84], [-9.92, 0.3, 17.92], [-6.87, 0.41, 18.06], [-8.37, 5.96, 18.38], [-6.88, 2.47, 18.56], [-6.83, 4.6, 18.69], [-9.94, 4.54, 18.51], [-9.02, 2.12, 19.24], [-9.24, 4.1, 30.78], [-7.23, 2.93, 29.97], [-7.23, 5.27, 29.28], [-9.24, 4.1, 28.35], [-7.22, 2.92, 27.55], [-7.23, 5.26, 26.74], [-9.24, 4.08, 25.9], [-7.24, 2.91, 25.14], [-7.22, 5.25, 24.25], [-9.28, 4.08, 23.48], [-7.25, 2.93, 22.79], [-7.15, 5.24, 21.75], [-9.21, 4.1, 21.04], [-7.12, 2.92, 20.54], [-1.18, 4.1, 30.78], [-11.26, 2.93, 29.97], [-11.26, 5.27, 29.28], [-1.18, 4.1, 28.35], [-11.26, 2.92, 27.55], [-11.26, 5.26, 26.74], [-1.18, 4.08, 25.9], [-11.26, 2.93, 25.02], [-11.27, 5.28, 24.19], [-1.17, 4.09, 23.45], [-11.26, 2.91, 22.47], [-11.22, 5.32, 21.63], [-1.16, 4.21, 21.02], [-11.54, 2.79, 19.9], [-11.26, 0.59, 30.78], [-9.24, 6.44, 29.97], [-9.24, 1.75, 29.28], [-11.26, 0.58, 28.35], [-9.24, 6.43, 27.55], [-9.24, 1.74, 26.74], [-11.26, 0.57, 25.9], [-9.25, 6.43, 25.04], [-9.26, 1.73, 24.26], [-11.24, 0.59, 23.31], [-9.22, 6.41, 22.58], [-9.21, 1.7, 21.78], [-11.23, 0.42, 20.44], [-8.97, 6.42, 20.18], [-5.21, 4.1, 30.78], [-3.19, 2.93, 29.97], [-3.2, 5.27, 29.28], [-5.21, 4.1, 28.35], [-3.19, 2.92, 27.55], [-3.19, 5.26, 26.74], [-5.21, 4.08, 25.9], [-3.17, 2.92, 25.03], [-3.18, 5.27, 24.24], [-5.16, 4.1, 23.41], [-3.14, 2.91, 22.51], [-3.22, 5.29, 21.77], [-5.1, 4.08, 20.92], [-5.08, 2.08, 19.48], [-3.2, 0.59, 30.78], [-1.18, 6.44, 29.97], [-1.18, 1.75, 29.28], [-3.2, 0.58, 28.35], [-1.18, 6.43, 27.55], [-1.18, 1.74, 26.74], [-3.19, 0.57, 25.9], [-1.18, 6.44, 25.05], [-1.16, 1.74, 24.22], [-3.21, 0.6, 23.43], [-1.17, 6.44, 22.58], [-1.15, 1.68, 21.71], [-3.46, 0.56, 20.96], [-1.48, 6.52, 20.19], [-7.23, 0.59, 30.78], [-5.21, 6.44, 29.97], [-5.21, 1.75, 29.28], [-7.23, 0.58, 28.35], [-5.21, 6.43, 27.55], [-5.21, 1.74, 26.74], [-7.23, 0.57, 25.9], [-5.21, 6.4, 25.07], [-5.2, 1.75, 24.33], [-7.21, 0.55, 23.48], [-5.22, 6.42, 22.6], [-5.25, 1.78, 22.0], [-7.09, 0.58, 20.97], [-5.28, 6.35, 19.96]], "largest_force_eV_per_A": 0.061}, "notes_on_the_results": {"warnings": ["The joined cell has rearranged, moving an atom of Ni in NiAl by 2.2 Å, and another search could end elsewhere."]}, "run_times": ["structure search with the learned potential PET-MAD and D3 (168 atoms): 569 s on 16 vCPUs (AMD EPYC).", "r²SCAN+rVV10 relaxation of a slab in our DFT code, 7 runs (84 to 168 atoms): 66 to 517 s each on 16 vCPUs (AMD EPYC).", "r²SCAN+rVV10 single point of a slab in our DFT code, 3 runs (168 atoms): 245 to 309 s each on 60 vCPUs (Intel Xeon).", "r²SCAN+rVV10 single point of a slab in our DFT code, 4 runs (84 atoms): 96 to 151 s each on 16 vCPUs (AMD EPYC)."]}